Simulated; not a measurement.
{"fragment": "SiCl(CH3)2", "formula": "SiC2H6Cl", "face": "Co(0001)", "about": "Part of a network of reactions for the thermal atomic layer deposition of Co on itself. The slab was cut from the crystal at rev-vdW-DF2's lattice (a = 2.478, c = 4.003 Å), and is 6.0 Å thick, with its lowest 50% of atoms held. It's a magnet in rev-vdW-DF2, with up to 1.7 μB on an atom, and the learned potentials that proposed its structures take no spin. In rev-vdW-DF2's tests of this slab with Cl, CO and an adatom, a finer k-mesh than the energies' moved an energy of adsorption by up to 0.02 eV (1.2%), a wider cell (where the site was the same) by 0.01 eV (0.7%), and more held layers by 0.02 eV (0.9%), where the percentages are of those energies' mean size. r²SCAN+rVV10 makes the clean slab a stronger magnet than rev-vdW-DF2 does (1.80 μB an atom against 1.67), and can stand apart on it: counted from CH₄ and H₂, it puts a C atom 0.67 eV higher, against at most 0.13 on the pure metals without spin.", "method": "Plane-wave PAW DFT. rev-vdW-DF2 made the structures and vibrations, from starts that learned potentials proposed, and r²SCAN+rVV10, optB88-vdW and RPBE are single points on those structures. optB88-vdW is close kin to rev-vdW-DF2, so their agreement shows little, and RPBE has no dispersion, so it binds large fragments too weakly. A star marks what is adsorbed. Each fragment is alone in its cell on a clean face, where a film that grows is crowded and rough. Energies are electronic, with no zero-point energy unless they say so. The slab is Co64, with its lowest 32 atoms held, in a cell of 0.85 nm² by 22.5 Å, with a dipole correction. Its k-mesh is 2×2 shifted for structures and 3×3 shifted for energies, which are extrapolated from a Gaussian smearing of 0.2 eV. Each energy had a search for lower electronic states. rev-vdW-DF2's also tested for a magnet, and the other methods have spin only where it found one. Free molecules and solids were relaxed in rev-vdW-DF2 too, in cells and meshes of their own, and each method has one cutoff for them and the slab. Atoms count as bonded within 1.22 times the sum of their covalent radii plus 0.1 Å, and hollows of different stacking aren't told apart. Wavenumbers are with the slab held still, so by the reduced mass the stretch of a bond to one of its atoms is too low, by up to about half where that atom is much the lighter.", "search": "The learned potential PET-MAD relaxed 112 starts, which were made by docking it at random sites. It then tried 64 changes to the lowest. Another learned potential relaxed 144 more starts. DFT relaxed 5 of the proposed structures.", "known_errors": ["Against 9 binding energies of H, O and small molecules on Ru, Rh and Ir, derived from measurements, the mean absolute error was 0.33 eV (29% of the mean size) in rev-vdW-DF2, 0.49 (43%) in r²SCAN+rVV10, 0.33 (29%) in optB88-vdW and 0.29 (25%) in RPBE. In rev-vdW-DF2, all of them were too strong. RPBE's error is mostly that of NH₃ and two alkanes, which it binds too weakly or not at all. In rev-vdW-DF2, 7 differences between them of over 0.2 eV (0.61 on average) were 25% off, and 100% had the right sign. So rev-vdW-DF2 missed our pass mark (0.2 eV and 25%, with differences under 50% off and 85% right in sign). Trends between faces are barely tested. No measured case had a halogen, a precursor or a large ligand, or was on Mo or a compound.", "A random 75 early fragments were searched again, about three times as hard and from another seed. In rev-vdW-DF2 that found a state over 0.1 eV lower (3% of a mean formation energy) in 6 of them, by at most 0.8 eV. The larger ones among them had had about 50 to 65 starts on PET-MAD, where later ones have 112."], "first_starts_that_became_something_else_on_PET-MAD": {"Si(CH3)2* + Cl*": 72}, "formation_energy_eV": {"reaction": "2 CH4(g) + SiH4(g) + HCl(g) → SiCl(CH3)2* + 3.5 H2(g)", "rev-vdW-DF2": -1.64, "r²SCAN+rVV10": -1.72, "optB88-vdW": -1.68, "RPBE": -0.27, "range": "1.45 eV, 109% of their mean size (0.08 eV without RPBE)", "signs": "agree"}, "in_rev-vdW-DF2": {"bonded": "Si to 1 Co; Cl to 1 Co", "bonds_to_the_slab_Å": {"Si5–Co(s)": [2.25], "Cl10–Co(s)": [2.4]}, "own_bonds_Å": {"C1–Si5": 1.89, "Si5–C6": 1.89, "Si5–Cl10": 2.25}, "bader_charge_e": 0.01, "bader_charges_e": {"C1": -0.7, "Si5": 2.0, "C6": -0.71, "Cl10": -0.67}, "work_function_eV": {"clean": 5.21, "with_it": 4.67}, "d_band_centre_of_the_bonded_atoms_when_clean_eV": -1.39, "moment_of_the_cell_μB": {"clean": 106.89, "with_it": 106.13}, "largest_move_of_a_slab_atom_Å": 0.1, "wavenumbers_cm-1": "36 37 48 132 141 164 172 180 191 216 295 317 633 661 725 732 770 830 1217 1229 1383 1384 1392 1400 2915 2926 2992 2999 3004 3014", "structure_Å": "C1 0.00 0.00 3.31; H2 -0.47 1.00 3.32; H3 -0.74 -0.72 2.94; H4 0.28 -0.27 4.34; Si5 1.53 0.06 2.20; C6 2.86 1.01 3.15; H7 2.63 2.08 3.14; H8 2.89 0.66 4.20; H9 3.86 0.88 2.71; Cl10 2.31 -2.03 2.48; Co(s) 1.14 0.36 0.01; Co(s) 2.38 -1.82 0.09"}, "doubts": ["Some of these results are doubtful; see the notes after them."], "notes_on_the_results": {"doubts": ["In DFT 1 of its 5 starts didn't stay whole, and the lowest of those became Si(CH3)2* + Cl*, so this minimum may be a high and short-lived one, whose energy is no guide to how strongly the face binds it."]}, "run_times": ["a search for a fragment's poses with the learned potential PET-MAD (74 atoms): 618 s on 16 vCPUs (AMD EPYC).", "relaxations with a learned potential, and not DFT (74 atoms): 17 s on one shared H100.", "rev-vdW-DF2 relaxation of a slab, 6 runs (64 to 74 atoms): 82 to 536 s each on 16 vCPUs (AMD EPYC, Intel Xeon).", "rev-vdW-DF2 single point on a slab, with a search for lower electronic states, 3 runs (64 to 74 atoms): 138 to 294 s each on 16 vCPUs (Intel Xeon).", "r²SCAN+rVV10 single point on a slab, with a search for lower electronic states, 2 runs (64 to 74 atoms): 241 to 361 s each on 16 vCPUs (AMD EPYC, Intel Xeon).", "optB88-vdW single point on a slab, with a search for lower electronic states, 2 runs (64 to 74 atoms): 277 to 338 s each on 16 vCPUs (Intel Xeon).", "RPBE single point on a slab, with a search for lower electronic states, 2 runs (64 to 74 atoms): 124 to 181 s each on 16 vCPUs (AMD EPYC).", "rev-vdW-DF2 force constants of an adsorbate by finite differences in the DFT code, 2 runs (74 atoms): 702 to 710 s each on 16 vCPUs (AMD EPYC)."]}